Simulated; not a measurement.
{"title": "Electromigration: the electrons' wind on dissolved Al as it jumps into a vacancy of W", "method": "Plane-wave PAW DFT, at 570 eV with a Fermi–Dirac smearing of 0.1 eV and no spin–orbit coupling, in a cell of 64 sites at the cold lattice. r²SCAN relaxed this named jump's ends, from shaken starts, and its path, by a nudged elastic band of five images, and searched its start and top for lower electronic states. Other routes through the crystal weren't searched here. On a spline through that band, and with no further relaxation, 9 images (half of them by symmetry) gave self-consistent Hamiltonians on 5×5×5 k-points, which the program projected on s, p and d orbitals on 2×2×2. The highest energy is that of a parabola through the top three. The wind is from our own script, and not from that program. It sets each Hamiltonian into the infinite crystal, solves for the scattered waves at the Fermi level (broadened by 0.06 eV) to all orders, fills them as a current would with one relaxation time for all, and sums their work on the atom and its yielding neighbours. Between images it interpolates the Hamiltonians by a cubic, and takes more points of that wherever the force peaks. PBEsol, RPBE and LAK take the same path, scaled to each one's own volume of the crystal, and start from the same spin state. This is a jump in the bulk, whereas atoms in a thin line mostly move along its boundaries and faces. LAK's energies aren't given.", "our tests": "From cells of 64 sites to ones of 108 or 125, r²SCAN's K changed by 1 to 11% for the own atoms of Al, Cu and Mo, by 9 µΩ·cm (over half of a value near zero) for Rh's, and by 40% for Ni in NiAl. From about 100 sites to twice as many, it changed by 7% for that jump and by 4% for one of Al in CuAl2. Twice as many images changed it by 2% or less for Mn in Cu and Nb in Al3Nb, by 3 and 12 µΩ·cm (17% and nearly all, of values near zero) for Ir in IrAl and Rh in RhSi, and by 6 to 48% for Co in Cu, Rh, Ir, W and Co2Si, whose electronic state seems to switch on the way. A band of 11 images changed it by at most 5% in five crooked jumps, and twice the broadening raised Mo's by 11%. On unrelaxed jumps in PBEsol, a rough second route through the program's own linear response gave the force at the top within about 15% in Cu and Al and 35% in Mo. The single relaxation time is untested, and matters most where electrons and holes nearly cancel.", "lab check": "This method missed its lab check. Against 14 firmly measured effective charges times resistivities, nearly all in noble or simple metals, the main method had the wrong sign in 1 (sodium, whose cold cell distorted), and erred by a factor of 1.7 on average, with a wrong sign counted as tenfold. Against 14 less certain ones it had the wrong sign in 4, and the factor was 3.3. In transition metals its sign was wrong in 3 of 4. Most measurements include the direct force, and laboratories differ severalfold. We found none for Ru, Mo, Rh, Ir, W or a compound.", "host": {"formula": "W", "structure": "bcc", "space group": "Im-3m (229)", "a, b and c in r²SCAN, Å": [3.169, 3.169, 3.169]}, "jump": {"sites": "from the W site to another", "length, Å": 2.74, "in units of a, b and c": [0.5, 0.5, 0.5]}, "result": {"about": "K is the current's work over the whole jump, divided by the jump's length, the charge e and the current density. It's negative where the atom is pushed along the electrons' flow, towards the anode, and K over the metal's resistivity is the wind's part of this jump's effective charge Z*. The field's direct force isn't in it. An element's measured Z* combines all the jumps that carry it through the crystal, and a solute's also has the flow of vacancies around it.", "the wind's coefficient K, in µΩ·cm, for a current along the jump": {"r²SCAN": 26, "PBEsol": 29, "RPBE": 28, "LAK": 15}, "K with the Fermi level 0.05 eV lower and higher, in r²SCAN": [23, 29], "direction": "The direction is uncertain, as a value lies within 20 µΩ·cm of zero or changes sign with the Fermi level. K's real sign may be the opposite, since this method often had the wrong sign against the few, uncertain measurements in transition metals.", "the size of its mean force at 10 MA/cm², in r²SCAN, eV/µm": 0.026, "the highest energy over the start, with no current, eV": {"r²SCAN": 0.69, "PBEsol": 0.59, "RPBE": 0.55}, "rates": {"about": "The common logarithm of (kT/h) exp(−E/kT), per second, for this jump once the vacancy is there, with the highest energy as E. The prefactor is assumed, so it may be a power of ten or two off. In our tests, larger cells changed such barriers by up to 7%, or by up to about 2.5 powers of ten at 105 °C.", "105 °C": {"r²SCAN": 3.7, "PBEsol": 5.0, "RPBE": 5.6}, "400 °C": {"r²SCAN": 8.0, "PBEsol": 8.7, "RPBE": 9.0}}}, "along the path, in r²SCAN": {"the atom's progress along the jump at each image, Å": [0.15, 0.45, 0.76, 1.06, 1.37, 1.68, 1.99, 2.3, 2.6], "energy at each image, eV": [0.0, 0.12, 0.39, 0.61, 0.69, 0.61, 0.39, 0.12, 0.0], "K in each stretch between images, µΩ·cm": [87, 38, 2, -10, -10, 2, 38, 88], "its nearest atoms in r²SCAN, Å": {"at the start": ["3 W at 2.74", "3 W at 2.79", "1 W at 2.90", "3 W at 3.04", "3 W at 3.22"], "at the top": ["6 W at 2.66"]}, "the whole defect's resistivity, µΩ·cm per at.%": {"by our script, with Ziman's formula, along the jump": {"at the start": 17.5, "at the middle image": 17.6}}}, "series": ["The electrons' wind on dissolved Al in conductors for wiring", "The electrons' wind on atoms that jump 2.74 Å into a vacancy of W"], "structures, in r²SCAN": {"crystal": {"primitive vectors, Å": [[-1.5845, 1.5845, 1.5845], [1.5845, -1.5845, 1.5845], [1.5845, 1.5845, -1.5845]], "atoms, Å": ["W 0 0 0"], "supercell, in primitive vectors": [[4, 0, 0], [0, 4, 0], [0, 0, 4]]}, "the jump's two sites, Å": [[0.0, 0.0, 0.0], [1.5845, 1.5845, 1.5845]], "the atom and its nearest at the start, from its first site": ["Al 0.084 0.084 0.084", "W -1.603 1.61 1.608", "W 1.609 1.61 -1.603", "W 1.611 -1.603 1.61", "W 1.594 -1.576 -1.576", "W -1.576 -1.576 1.595", "W -1.578 1.594 -1.577", "W -1.59 -1.59 -1.589", "W 3.124 0.017 0.018", "W 0.018 0.017 3.123", "W 0.015 3.124 0.015", "W -0.003 -0.002 -3.135", "W -3.136 -0.002 -0.003", "W -0.002 -3.136 -0.001", "W 3.146 3.146 0.014", "W 0.013 3.147 3.147", "W 3.149 0.014 3.149"], "the atom and its nearest at the top, from its first site": ["Al 0.792 0.792 0.792", "W 3.19 -0.025 -0.024", "W -1.606 1.61 1.609", "W 1.609 1.61 -1.606", "W 1.612 -1.606 1.611", "W -0.028 3.19 -0.026", "W -0.025 -0.026 3.191", "W -1.552 -1.552 1.567", "W 3.137 3.137 0.017", "W 0.018 3.137 3.137", "W 1.567 -1.553 -1.552", "W -1.555 1.567 -1.555", "W 3.139 0.017 3.139", "W -3.143 -0.001 -0.002", "W 1.586 4.727 1.585", "W -0.002 -3.143 -0.001", "W -0.002 -0.001 -3.143", "W 4.728 1.586 1.586", "W 1.587 1.586 4.728", "W -1.578 -1.578 -1.578", "W 3.163 3.163 3.162"]}, "run_times": ["r²SCAN relaxation of the perfect crystal (1 atoms): 5 s on 8 vCPUs (AMD EPYC).", "r²SCAN relaxations and nudged elastic band in the DFT code (63 atoms): 2,586 s on 16 vCPUs (AMD EPYC).", "r²SCAN single points along a jump, with their models in local orbitals, in the DFT code (63 atoms): 1,209 s on 16 vCPUs (Intel Xeon 6975P-C).", "PBEsol stresses of the perfect crystal, for its volume, in the DFT code (1 atoms): 7 s on 8 vCPUs (AMD EPYC).", "PBEsol single points along a jump, with their models in local orbitals, in the DFT code (63 atoms): 690 s on 16 vCPUs (Intel Xeon 6975P-C).", "RPBE stresses of the perfect crystal, for its volume, in the DFT code (1 atoms): 7 s on 8 vCPUs (AMD EPYC).", "RPBE single points along a jump, with their models in local orbitals, in the DFT code (63 atoms): 754 s on 16 vCPUs (Intel Xeon 6975P-C).", "LAK stresses of the perfect crystal, for its volume, in the DFT code (1 atoms): 7 s on 8 vCPUs (AMD EPYC).", "LAK single points along a jump, with their models in local orbitals, in the DFT code (63 atoms): 1,025 s on 16 vCPUs (Intel Xeon 6975P-C).", "r²SCAN residual resistivity in the DFT code (63 atoms): 87 s on 16 vCPUs (AMD EPYC)."]}